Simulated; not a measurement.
{"formula": "LuAgO2", "space_group": "P6_3/mmc", "property": "electric field gradients and quadrupole couplings", "method": {"name": "r²SCAN", "program": "dft", "known_error": "In our tests on 74 crystals, 83 quadrupole couplings of various elements lay typically 10% from the measured ones, and within 25% four times in five, though small ones can be far off."}, "notes": ["The gradients are for atoms at rest. Vzz is the tensor's principal value of largest size. A coupling is the size of eQVzz/h, for the isotope's tabulated quadrupole moment Q (Stone, IAEA, INDC(NDS)-0833, 2021).", "Spin–orbit coupling is left out, which can move the gradients at and beside Lu. In our tests it moved some heavy elements' by next to nothing, and Bi's in Bi₂Se₃ by over half.", "The remaining notes are on the crystal's structure and ground state.", "r²SCAN puts Cu's and Ag's filled d levels too high, so such a compound's gap is typically 0.8 to 1.5 eV too narrow, and can close."], "structure": {"cell": {"a": 3.4, "c": 12.464}, "sites": [["Ag", "2c", "1/3", "2/3", 0.25], ["Lu", "2a", 0, 0, 0], ["O", "4f", "1/3", "2/3", 0.0841]], "relaxed_in": "r²SCAN", "starting_structure": "a calculated one from the Open Quantum Materials Database"}, "values": {"sites": {"Ag": {"Vzz_1e21_V_per_m2": -20.1, "asymmetry": 0.0}, "Lu": {"Vzz_1e21_V_per_m2": 23.0, "asymmetry": 0.0, "isotope": "175Lu", "quadrupole_coupling_size_MHz": 1942, "highest_NQR_line_MHz": 416}, "O": {"Vzz_1e21_V_per_m2": 5.71, "asymmetry": 0.0, "Vzz_axis": "along c (towards a neighbouring Ag)", "isotope": "17O", "quadrupole_coupling_size_MHz": 3.53, "highest_NQR_line_MHz": 1.06}}}, "ground_state": {"method": "r²SCAN", "program": "dft", "energy_above_hull_meV_per_atom": 0, "magnetic_order": "none"}, "notes_on_the_results": {"notes": ["By Löwdin's projections, O's p orbital along the axis of Vzz holds 1.61 electrons, and the two across it 1.72 each on average. These counts move charge from anions to cations, so they compare only between sites with like neighbours, and to about 0.03 electron. In our tests an imbalance of under 0.2 electron followed the gradient poorly."]}, "run_times": {"this_property": ["r²SCAN single point with electric field gradients (8 atoms, 363 k-points): 12 s on 4 vCPUs (Intel Xeon).", "r²SCAN single point (8 atoms, 363 k-points): 18 s on 4 vCPUs (Intel Xeon).", "Together these used 2.0 vCPU-minutes."]}}